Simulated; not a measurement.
{"formula": "Sr2GeBr6", "space_group": "P2_1/c", "property": "electric field gradients and quadrupole couplings", "method": {"name": "r²SCAN+rVV10", "program": "dft", "known_error": "In our tests on 74 crystals, 83 quadrupole couplings of various elements lay typically 10% from the measured ones, and within 25% four times in five, though small ones can be far off."}, "notes": ["The gradients are for atoms at rest. Vzz is the tensor's principal value of largest size. A coupling is the size of eQVzz/h, for the isotope's tabulated quadrupole moment Q (Stone, IAEA, INDC(NDS)-0833, 2021). A site's number counts its element's sites in the structure's order.", "The remaining notes are on the crystal's structure and ground state.", "The gap of a halide in r²SCAN+rVV10 is typically 25 to 35% too narrow, by our tests."], "caution": "Some of these results are doubtful; see the notes after them.", "structure": {"cell": {"a": 6.884, "b": 7.938, "c": 12.044, "beta": 123.9}, "sites": [["Sr", "4e", 0.2905, 0.1121, 0.7487], ["Ge", "2a", 0, 0, 0], ["Br", "4e", 0.1318, 0.0338, 0.2614], ["Br", "4e", 0.2227, 0.6864, 0.0591], ["Br", "4e", 0.3992, 0.1761, 0.0629]], "relaxed_in": "r²SCAN+rVV10", "starting_structure": "a calculated one from the Alexandria database"}, "values": {"sites": {"Sr": {"Vzz_1e21_V_per_m2": -3.21, "asymmetry": 0.38, "isotope": "87Sr", "quadrupole_coupling_size_MHz": 23.7, "highest_NQR_line_MHz": 3.9}, "Ge": {"Vzz_1e21_V_per_m2": 1.95, "asymmetry": 0.9, "isotope": "73Ge", "quadrupole_coupling_size_MHz": 9.24, "highest_NQR_line_MHz": 1.43}, "Br1": {"Vzz_1e21_V_per_m2": 10.5, "asymmetry": 0.97, "Vzz_axis": "along c", "isotope": "79Br", "quadrupole_coupling_size_MHz": 78.5, "highest_NQR_line_MHz": 45.0}, "Br2": {"Vzz_1e21_V_per_m2": -14.0, "asymmetry": 1.0, "isotope": "79Br", "quadrupole_coupling_size_MHz": 104, "highest_NQR_line_MHz": 60.3}, "Br3": {"Vzz_1e21_V_per_m2": 8.23, "asymmetry": 0.53, "Vzz_axis": "towards a neighbouring Ge", "isotope": "79Br", "quadrupole_coupling_size_MHz": 61.4, "highest_NQR_line_MHz": 32.1}}}, "ground_state": {"method": "r²SCAN+rVV10", "program": "dft", "energy_above_hull_meV_per_atom": 11, "magnetic_order": "none"}, "notes_on_the_results": {"notes": ["By Löwdin's projections, Br1's p orbital along the axis of Vzz holds 1.70 electrons, and the two across it 1.83 each on average; Br2's p orbital along the axis of Vzz holds 1.88 electrons, and the two across it 1.76 each on average; Br3's p orbital along the axis of Vzz holds 1.71 electrons, and the two across it 1.83 each on average. These counts move charge from anions to cations, so they compare only between sites with like neighbours, and to about 0.03 electron. In our tests an imbalance of under 0.2 electron followed the gradient poorly.", "Where the asymmetry is near 1, Vzz's sign and axis say little."]}, "run_times": {"this_property": ["r²SCAN+rVV10 single point with electric field gradients (18 atoms, 72 k-points): 16 s on 16 vCPUs (Intel Xeon).", "r²SCAN+rVV10 single point (18 atoms, 72 k-points): 17 s on 16 vCPUs (Intel Xeon).", "Together these used 8.8 vCPU-minutes."]}}